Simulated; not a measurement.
{"material": "amorphous Si₆₀Al₄₀ oxide", "nominal_atomic_percent": {"Al": 14.29, "O": 64.29, "Si": 21.43}, "how_its_cells_were_made": "The learned potential PET-MAD-S 1.6 cooled 6 melts of about 98 atoms (starting temperature 3700 to 4400 K) at 82 to 97 K/ps, with its pressure corrected to DFT's, to 45% of their starting temperature, and then to 300 K in a few ps. VASP, in r²SCAN+rVV10 without spin, then relaxed each glass's atoms and volume at 0 K. Springs kept the hot anions from pairing. So fast a quench leaves more disorder than a real glass has, and the composition may really crystallise or unmix.", "cell": "Number 6 of 6. One cell's values scatter about the glass's.", "atoms_in_the_cell": {"Al": 14, "O": 63, "Si": 21}, "structure": {"method": "A learned potential's quench, last relaxed in r²SCAN+rVV10 by our DFT code.", "cubic_cell_side_angstrom": 10.877, "positions_angstrom": {"Al": [[1.07, 2.6, 1.13], [7.33, 4.49, 8.41], [6.99, 7.12, 9.82], [2.88, 7.01, 1.54], [9.87, 7.19, 10.64], [9.88, 8.0, 8.14], [4.39, 10.68, 5.22], [4.05, 10.65, 7.78], [7.76, 1.78, 9.09], [1.16, 6.02, 4.1], [8.56, 2.03, 3.57], [3.47, 3.36, 0.04], [10.74, 7.8, 5.65], [10.28, 5.01, 7.35]], "O": [[7.8, 5.86, 4.94], [7.25, 6.93, 0.67], [2.9, 10.69, 6.32], [2.46, 3.7, 1.51], [3.55, 4.19, 9.43], [0.69, 9.66, 2.04], [10.41, 5.69, 4.68], [6.64, 2.3, 2.83], [5.15, 0.79, 6.72], [3.38, 0.76, 8.96], [6.71, 2.82, 7.88], [10.41, 8.22, 3.98], [7.16, 4.35, 1.32], [0.47, 1.05, 6.14], [7.46, 10.22, 0.62], [4.37, 3.48, 3.43], [10.82, 6.7, 7.22], [0.69, 0.57, 9.06], [9.32, 5.45, 0.21], [5.08, 9.12, 5.19], [2.54, 9.26, 10.24], [4.98, 2.93, 0.73], [10.7, 4.71, 9.03], [4.67, 9.08, 7.73], [6.39, 5.62, 9.2], [8.98, 7.9, 6.4], [8.72, 7.32, 9.31], [2.86, 0.04, 1.57], [8.41, 5.41, 7.32], [4.25, 3.32, 7.05], [1.82, 10.65, 4.15], [1.64, 7.03, 5.46], [8.93, 1.0, 2.2], [6.09, 2.73, 5.3], [2.11, 2.16, 10.61], [3.8, 5.74, 2.25], [6.5, 7.34, 6.74], [2.27, 6.71, 10.81], [6.33, 8.66, 9.65], [10.5, 3.16, 0.39], [4.04, 6.91, 6.33], [10.01, 7.86, 1.29], [7.35, 1.95, 0.33], [8.94, 3.69, 3.65], [9.23, 0.81, 10.23], [2.36, 7.58, 8.18], [9.27, 1.36, 7.84], [9.65, 9.7, 8.43], [2.04, 4.57, 3.92], [1.34, 7.05, 2.6], [4.66, 0.92, 3.96], [1.88, 2.71, 8.04], [8.46, 3.49, 9.46], [10.19, 3.46, 6.55], [2.31, 5.11, 7.18], [6.69, 0.4, 9.18], [0.85, 1.46, 2.37], [0.57, 9.32, 6.25], [4.88, 10.41, 0.06], [8.75, 6.02, 2.64], [0.27, 7.86, 9.61], [8.92, 1.46, 5.16], [3.74, 8.48, 1.58]], "Si": [[5.09, 8.14, 6.49], [6.45, 2.93, 1.27], [5.53, 2.39, 6.79], [9.82, 4.12, 10.2], [3.01, 3.88, 7.95], [10.01, 0.25, 8.87], [1.99, 1.51, 9.11], [8.99, 5.23, 4.02], [9.95, 1.89, 6.32], [3.52, 9.74, 0.63], [8.01, 5.71, 1.29], [1.56, 0.03, 2.55], [1.92, 7.83, 9.72], [1.34, 10.61, 5.72], [0.09, 8.23, 2.5], [8.34, 0.68, 0.77], [5.36, 2.34, 3.91], [3.19, 4.4, 2.84], [7.89, 6.7, 6.32], [2.53, 6.69, 6.83], [6.34, 10.1, 10.27]]}}, "density": {"method": "The volume that VASP's r²SCAN+rVV10 gave after the learned potential's quench.", "known_error": "It was 4% from the measured density (root mean square) in 45 oxide glasses and dense films.", "g_per_cm3": 2.55}, "thermal_conductivity": {"method": "Calculated by the harmonic theory of Allen and Feldman, in r²SCAN+rVV10 without spin, by our plane-wave PAW DFT code. That relaxed the cell's atoms again at its volume, to 0.003 eV/Å, and found its force constants by perturbation theory, at 500 eV and Γ. They were interpolated to 4×4×4 wavevectors, with the long-ranged forces of the Born charges. A mode's diffusivity sums its couplings to the others by the heat flux, and we gave that sum's delta function a Gaussian's standard deviation of 1.5 meV, which is four spacings of the lower half of the modes. The modes have Bose–Einstein statistics, and the structure is frozen at every temperature. Anharmonicity, the long free paths of sound waves, any electrons' heat and a film's interfaces are left out.", "known_error": "It usually reads low, and it failed its check on films. For about 55 bulk oxide glasses at room temperature, it gave a median 0.8 of the measured value, and 0.65 to 1.1 for eight in ten. About a quarter of those were measured as diffusivities, which we multiplied by our own heat capacities. For 19 oxide and nitride films the median was 0.8 too, but that range was 0.5 to 1.6, and it predicted the changes between one laboratory's films no better than assuming none. In–Zn and In–Ga–Zn oxides read 0.45 to 0.75, and no oxide of Hf or Zr could be checked. Other temperatures are nearly unchecked, and the cold values can be much lower still, as Si₃N₄'s was at 100 K.", "at_300_k_w_per_m_k": 1.04, "along_x_y_and_z_at_300_k_w_per_m_k": [0.956, 1.08, 1.08], "by_temperature_w_per_m_k": {"100 K": 0.479, "150 K": 0.693, "200 K": 0.845, "250 K": 0.957, "300 K": 1.04, "400 K": 1.15, "500 K": 1.22, "600 K": 1.27}}, "dielectric_response": {"method": "Perturbation theory in r²SCAN+rVV10 by our DFT code, on a shifted 2×2×2 mesh, with the ions' part from the harmonic modes at Γ. One soft mode can dominate that part in a cell.", "known_error": "These weren't themselves checked against measurements. In 356 oxide cells both constants were a median 2% above those of a method in VASP, whose static constant erred by about 25% against measured oxides. That one was 1.6 to 1.8 times too high for five of nine films with much La or Zr, and only 0.4 to 0.6 of the four highest measured constants, those of Nb₂O₅, SrTa₂O₆, LaLuO₃ and a bismuth borate.", "electronic_dielectric_constant": 2.38, "static_dielectric_constant": 5.28, "mean_born_charges_e": {"Al": 2.71, "O": -1.68, "Si": 3.22}}, "run_times": ["r²SCAN+rVV10 relaxation, perturbation theory with a field and Allen–Feldman sums in our DFT code (98 atoms): 353 s on 16 vCPUs (AMD EPYC)."]}